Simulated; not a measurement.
{"formula": "Ca4Al2Si2O11", "space_group": "C2", "property": "elastic stiffness", "method": {"name": "r²SCAN, from the stresses under strains of about 1% with the atoms relaxed, at 0 K", "program": "dft", "known_error": "In our tests of r²SCAN on semiconductors and insulators without moments, the bulk modulus was typically 6% from the measured one (167 crystals), and the shear modulus 4%, mostly too high (57)."}, "notes": ["The constants are the independent ones, in Voigt's notation, with x along a and y in the plane of a and b.", "The first three moduli are a polycrystal's, as Hill's means of Reuss's and Voigt's bounds, and they give the sound speeds and the Debye temperature. The hydrostatic bulk modulus is a single crystal's, in the limit of zero pressure. The minimum conductivity is Cahill's estimate of what vibrations alone would carry in the same solid fully disordered, at high temperature, and isn't the crystal's.", "An elastically stable crystal can still have unstable vibrations.", "The remaining notes are on the crystal's structure and ground state.", "The gap in r²SCAN is typically 20 to 30% too narrow, by our tests."], "structure": {"cell": {"a": 9.146, "b": 5.206, "c": 9.125, "beta": 109.52}, "sites": [["Ca", "2a", 0, 0, 0], ["Ca", "2b", 0, 0.5685, 0.5], ["Ca", "4c", 0.2382, 0.5061, 0.2215], ["Al", "4c", 0.1277, 0.507, 0.8793], ["Si", "4c", 0.1095, 0.0157, 0.3389], ["O", "2a", 0, 0.5334, 0], ["O", "4c", 0.0163, 0.7931, 0.7535], ["O", "4c", 0.0203, 0.2893, 0.2812], ["O", "4c", 0.1662, 0.9541, 0.5193], ["O", "4c", 0.2249, 0.2251, 0.9906], ["O", "4c", 0.2483, 0.9957, 0.2622]], "relaxed_in": "r²SCAN", "starting_structure": "a calculated one from the Materials Cloud three-dimensional crystals database, as copied in the data set Massive Atomic Diversity"}, "values": {"bulk_modulus_GPa": 153, "shear_modulus_GPa": 88.8, "young_modulus_GPa": 223, "poisson_ratio": 0.26, "elastically_stable": true, "elastic_constants_GPa": {"C11": 272, "C12": 111, "C13": 60.6, "C22": 286, "C23": 64.2, "C33": 351, "C44": 75.7, "C55": 75.1, "C66": 91.9, "C15": 16.6, "C25": -18.5, "C35": -0.7, "C46": -21.5}, "density_g_per_cm3": 3.62, "hydrostatic_bulk_modulus_GPa": 153, "bulk_modulus_bounds_GPa": [153, 153], "shear_modulus_bounds_GPa": [84.1, 93.4], "universal_anisotropy_index": 0.56, "bulk_over_shear_modulus": 1.73, "young_moduli_along_x_y_z_GPa": [218, 228, 331], "linear_compressibilities_along_x_y_z_per_TPa": [2.35, 2.12, 2.06], "longitudinal_sound_speed_km_per_s": 8.66, "transverse_sound_speed_km_per_s": 4.95, "mean_sound_speed_km_per_s": 5.5, "debye_temperature_K": 742, "minimum_lattice_thermal_conductivity_W_per_m_K": 2.1}, "ground_state": {"method": "r²SCAN", "program": "dft", "energy_above_hull_meV_per_atom": 34, "magnetic_order": "none"}, "run_times": {"this_property": ["r²SCAN relaxation in a fixed cell for the elastic constants, 9 runs (19 atoms, 98 k-points): from 13 s (3 steps) to 27 s (5 steps) on 16 vCPUs (AMD EPYC), summing to 3.3 min."]}}